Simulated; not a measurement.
{"material": "amorphous SiO₂/largely crystalline HfO₂ with an oxide layer of 75% Pa and 25% Nb", "family": "dipole layers between amorphous silica and largely crystalline hafnia", "design": {"dopant": "Nb", "codopant": "Pa", "share": 75}, "added_cations_1e14_per_cm2": {"Nb": 1.81, "Pa": 5.44}, "method": "Learned potentials made this structure. NEP89 quenched the two films, and PET-MAD relaxed them, and then, with every mass set to 25 u, melted the middle of the stack at 5000 K, held it at 3200 K for 4.5 ps, cooled it to 1400 K in 9 ps and then to 100 K, and relaxed it. r²SCAN at 500 eV (PAW, Γ point, dipole correction) then relaxed it for up to 12 steps, towards 0.12 eV/Å. Atoms tagged 0 stayed where the potentials put them, and those tagged 2 moved as one body. The undoped stacks' and crystalline oxides' values were calculated beforehand in the DFT code, with the same PAW files. A threshold shift is the vacuum step of a blank, which is the same stack with a layer of HfO₂, less this stack's.", "check_against_measurements": "This method missed its check: for six elements, differences between mean shifts were 0.32 V off, where 0.25 was allowed and predicting no change gives 0.44. That supports a large change's direction, and not its size. The other quantities are unchecked. No measured shift was compared for Nb. No measured shift was compared for Pa.", "limits": "There is no silicon channel, gate metal or fixed charge, and the layer was put at the interface by hand. The potentials have no explicit long-range electrostatics. PET-MAD's energies favour large dipoles more than r²SCAN's do, so it probably exaggerates differences between layers. The slab's free faces can set its gap. The melt's height is fixed by an assumed volume for each oxide, which the added thickness mostly repeats.", "note": "This is one small glass. Its step scatters from glass to glass by 0.6 to 1.2 V, depending on the layer, so only the mean of many is a prediction. A state's shares are as the DFT code divides it among the atoms, and another division would give other shares.", "zero_of_the_shifts": "The blank only adds HfO₂ to HfO₂, which should shift nothing, yet its vacuum step lies 0.26 ± 0.05 V from that of the stack with no layer, for an unknown cause. So the zero of these shifts is unsure by about that much, and those from the blank were mostly more negative than the measured ones. This layer's mean shift is negative from the blank and positive from the stack with no layer, so the calculation doesn't show which way it moves a threshold.", "threshold_shift_of_all_cells_V": {"mean": -0.155, "standard_error": 0.06, "cells": 128, "mean_from_the_stack_with_no_layer": 0.11}, "r2SCAN": {"vacuum_step_hafnia_less_silica_eV": -1.188, "slab_gap_eV": 2.621, "highest_filled_state_shares": {"O": 0.95, "Si": 0.0, "Hf": 0.05, "Pa": 0.0, "Nb": 0.0}, "lowest_empty_state_shares": {"O": 0.1, "Si": 0.0, "Hf": 0.0, "Pa": 0.89, "Nb": 0.0}, "threshold_shift_V": -0.313, "largest_force_left_eV_per_angstrom": 0.114, "dopants": {"Nb": {"effective_coordination_number": 5.22, "oxygen_bond_angstrom": 1.968, "share_of_its_oxygens_on_Si": 0.17, "share_of_its_oxygens_on_Hf": 0.83}, "Pa": {"effective_coordination_number": 5.56, "oxygen_bond_angstrom": 2.201, "share_of_its_oxygens_on_Si": 0.36, "share_of_its_oxygens_on_Hf": 0.44}}, "Si_O_Si_bridges": 42, "oxygens_on_one_Si": 12, "O_O_bonds": 0}, "structure_from_the_learned_potentials": {"cell_angstrom": [10.5, 10.5, 30.0], "elements": "O Si O O O O Si O O O Si O O O Si O O Si O Si O Si O O O Si O Si Si O Si Si O O O O Si O O O O O Si O O O O O Si Si Si Si O O O O O O O O Si O O Si Si Si O O Si O Si O O Hf O Hf Hf Hf Hf O Hf O Hf Hf O O Hf O Hf O Hf O Hf O O Hf O O O Hf O Hf O O O O O O O O O O Hf O O O O O O O O O O O Hf Hf Hf O Hf O O Hf O O O O Hf O Hf O Hf O O O Pa Pa O O O Nb O O O Pa O Pa O O Pa O O O O Pa O O O O O Nb O O", "tags": "0101000010011010010001010111010000100011110111101101010110111110100100111122112212211212121122221111122122211221212221111222122111121211122221211111111111111111111111111111", "positions_angstrom": [[2.121, 7.28, 5.262], [6.315, 8.531, 9.969], [10.264, 1.556, 7.997], [7.824, 3.062, 10.605], [2.691, 8.242, 7.751], [8.355, 8.876, 6.816], [4.831, 10.38, 6.146], [0.05, 10.174, 6.036], [5.729, 4.484, 11.089], [6.27, 8.581, 8.384], [0.687, 0.964, 6.773], [1.49, 9.999, 10.719], [1.218, 2.209, 10.027], [10.127, 7.461, 5.633], [0.92, 8.556, 11.172], [0.096, 8.623, 8.049], [5.405, 4.219, 6.412], [6.129, 5.637, 10.013], [1.073, 3.748, 7.602], [0.381, 2.865, 8.756], [3.674, 9.359, 5.567], [8.722, 4.387, 10.322], [3.021, 3.514, 5.739], [5.765, 7.123, 10.55], [0.8, 4.905, 5.278], [6.607, 3.205, 11.68], [2.752, 10.041, 19.024], [6.015, 0.205, 11.955], [0.868, 6.426, 5.846], [5.823, 1.779, 11.605], [1.425, 3.586, 6.026], [3.498, 0.993, 8.368], [4.831, 1.484, 5.672], [4.603, 10.494, 7.738], [7.886, 8.715, 10.277], [6.742, 6.724, 6.655], [9.913, 8.779, 6.586], [4.023, 2.496, 7.97], [7.826, 7.663, 12.632], [3.219, 6.018, 12.733], [1.194, 5.875, 17.164], [0.875, 5.34, 13.84], [6.857, 8.356, 6.898], [3.884, 5.492, 15.042], [4.305, 7.517, 16.595], [9.836, 3.947, 9.283], [7.723, 5.513, 9.692], [1.055, 6.288, 7.464], [4.795, 5.966, 16.323], [7.174, 6.999, 13.968], [1.317, 7.613, 8.354], [1.868, 6.596, 13.472], [0.813, 2.128, 5.623], [9.944, 9.045, 11.66], [2.126, 0.716, 7.516], [2.359, 1.25, 12.38], [3.432, 0.913, 9.949], [6.137, 9.443, 5.902], [2.052, 7.324, 14.93], [1.24, 7.493, 9.969], [2.064, 1.023, 10.809], [8.736, 1.675, 14.902], [5.82, 6.194, 13.5], [5.452, 5.758, 7.025], [8.365, 8.906, 11.799], [3.242, 7.932, 6.234], [4.287, 6.706, 6.418], [5.546, 9.734, 10.749], [4.372, 2.923, 6.427], [5.309, 5.519, 8.632], [4.457, 5.308, 13.513], [9.362, 4.957, 11.686], [7.743, 3.158, 16.982], [7.869, 5.778, 19.485], [2.572, 3.35, 22.717], [4.322, 4.764, 23.203], [4.284, 5.747, 19.474], [9.676, 2.992, 20.55], [4.322, 10.011, 23.216], [6.076, 5.876, 22.923], [6.071, 8.282, 20.626], [9.571, 3.346, 22.721], [0.822, 4.761, 23.203], [2.496, 8.59, 20.543], [10.114, 3.771, 15.789], [2.572, 0.624, 22.92], [9.65, 8.393, 20.6], [4.321, 8.637, 24.688], [2.146, 0.56, 17.211], [7.818, 3.388, 24.676], [4.576, 0.44, 19.353], [3.925, 1.403, 17.72], [9.573, 2.095, 24.305], [2.571, 8.598, 22.733], [4.318, 3.392, 24.674], [0.823, 10.009, 23.216], [1.239, 2.453, 17.418], [0.894, 7.21, 20.718], [6.269, 1.704, 18.942], [0.75, 5.745, 19.342], [6.196, 9.682, 19.108], [7.824, 4.762, 23.206], [0.822, 6.196, 24.734], [0.301, 0.647, 16.087], [4.323, 0.953, 24.733], [6.069, 3.351, 22.719], [6.07, 8.599, 22.733], [0.917, 2.009, 20.495], [9.283, 1.754, 18.866], [0.823, 0.952, 24.735], [0.825, 3.39, 24.674], [7.808, 9.76, 21.072], [2.572, 7.343, 24.312], [2.484, 4.518, 19.29], [7.828, 6.195, 24.736], [9.572, 0.618, 22.925], [6.074, 0.624, 22.922], [2.926, 0.37, 15.325], [6.061, 4.317, 19.043], [10.116, 2.307, 12.806], [6.096, 6.804, 19.138], [9.573, 5.874, 22.918], [9.57, 8.595, 22.732], [4.322, 6.197, 24.732], [6.146, 3.048, 20.618], [7.821, 10.009, 23.218], [6.072, 2.1, 24.304], [4.418, 4.511, 21.084], [2.481, 3.121, 20.69], [4.227, 7.305, 20.79], [4.256, 2.019, 20.576], [2.573, 2.1, 24.302], [7.992, 0.356, 17.088], [2.571, 5.876, 22.918], [6.214, 5.257, 16.233], [1.68, 2.593, 14.501], [9.49, 2.079, 16.886], [7.822, 0.95, 24.738], [9.574, 7.342, 24.312], [0.822, 8.637, 24.688], [6.074, 7.345, 24.314], [4.355, 9.764, 21.08], [7.818, 8.636, 24.69], [9.296, 9.65, 19.071], [7.44, 10.4, 15.088], [5.769, 3.093, 17.016], [7.288, 3.486, 13.12], [7.874, 1.856, 20.835], [6.905, 8.265, 14.976], [2.363, 7.471, 16.816], [8.299, 5.916, 14.436], [3.771, 3.079, 15.868], [1.569, 9.044, 17.011], [3.881, 1.744, 14.098], [0.806, 9.65, 21.118], [9.28, 4.212, 13.684], [7.777, 4.463, 21.04], [7.849, 7.208, 20.917], [0.218, 0.799, 13.988], [9.514, 6.922, 19.053], [9.316, 9.74, 14.283], [5.872, 1.516, 15.447], [7.595, 10.301, 12.336], [1.765, 4.037, 16.011], [9.599, 4.426, 19.1], [1.441, 7.837, 12.513], [0.743, 4.513, 21.101], [5.242, 0.02, 13.354], [4.01, 5.152, 17.493], [7.939, 0.371, 19.362], [2.597, 7.165, 18.853], [4.495, 3.69, 13.293]]}, "structure_after_r2SCAN": {"cell_angstrom": [10.5, 10.5, 30.0], "elements": "O Si O O O O Si O O O Si O O O Si O O Si O Si O Si O O O Si O Si Si O Si Si O O O O Si O O O O O Si O O O O O Si Si Si Si O O O O O O O O Si O O Si Si Si O O Si O Si O O Hf O Hf Hf Hf Hf O Hf O Hf Hf O O Hf O Hf O Hf O Hf O O Hf O O O Hf O Hf O O O O O O O O O O Hf O O O O O O O O O O O Hf Hf Hf O Hf O O Hf O O O O Hf O Hf O Hf O O O Pa Pa O O O Nb O O O Pa O Pa O O Pa O O O O Pa O O O O O Nb O O", "tags": "0101000010011010010001010111010000100011110111101101010110111110100100111122112212211212121122221111122122211221212221111222122111121211122221211111111111111111111111111111", "positions_angstrom": [[2.121, 7.28, 5.262], [6.313, 8.578, 9.97], [10.264, 1.556, 7.997], [7.815, 3.1, 10.627], [2.691, 8.242, 7.751], [8.355, 8.876, 6.816], [4.831, 10.38, 6.146], [0.05, 10.174, 6.036], [5.729, 4.543, 11.095], [6.27, 8.581, 8.384], [0.687, 0.964, 6.773], [1.532, 10.025, 10.808], [1.216, 2.206, 10.033], [10.127, 7.461, 5.633], [0.922, 8.582, 11.193], [0.096, 8.623, 8.049], [5.405, 4.219, 6.412], [6.137, 5.68, 10.002], [1.073, 3.748, 7.602], [0.381, 2.865, 8.756], [3.674, 9.359, 5.567], [8.73, 4.416, 10.341], [3.021, 3.514, 5.739], [5.776, 7.164, 10.55], [0.8, 4.905, 5.278], [6.601, 3.279, 11.698], [2.733, 10.173, 19.094], [6.03, 0.268, 11.976], [0.868, 6.426, 5.846], [5.8, 1.853, 11.664], [1.425, 3.586, 6.026], [3.498, 0.993, 8.368], [4.831, 1.484, 5.672], [4.603, 10.494, 7.738], [7.882, 8.783, 10.265], [6.742, 6.724, 6.655], [9.913, 8.779, 6.586], [4.023, 2.496, 7.97], [7.807, 7.775, 12.636], [3.227, 6.115, 12.789], [1.193, 5.96, 17.238], [0.905, 5.381, 13.911], [6.857, 8.356, 6.898], [3.882, 5.561, 15.105], [4.305, 7.581, 16.66], [9.851, 3.949, 9.318], [7.735, 5.541, 9.697], [1.055, 6.288, 7.464], [4.778, 6.032, 16.404], [7.186, 7.122, 13.989], [1.317, 7.613, 8.354], [1.867, 6.659, 13.535], [0.813, 2.128, 5.623], [9.945, 9.084, 11.637], [2.126, 0.716, 7.516], [2.399, 1.328, 12.409], [3.44, 0.927, 9.955], [6.137, 9.443, 5.902], [2.056, 7.378, 14.995], [1.255, 7.534, 9.979], [2.088, 1.058, 10.839], [8.81, 1.79, 14.936], [5.81, 6.329, 13.56], [5.452, 5.758, 7.025], [8.369, 8.995, 11.778], [3.242, 7.932, 6.234], [4.287, 6.706, 6.418], [5.558, 9.787, 10.775], [4.372, 2.923, 6.427], [5.309, 5.519, 8.632], [4.466, 5.417, 13.571], [9.351, 4.994, 11.721], [7.726, 3.253, 17.003], [7.851, 5.869, 19.568], [2.559, 3.403, 22.803], [4.309, 4.817, 23.289], [4.269, 5.825, 19.555], [9.663, 3.065, 20.631], [4.309, 10.064, 23.303], [6.063, 5.929, 23.009], [6.053, 8.357, 20.709], [9.558, 3.4, 22.807], [0.809, 4.815, 23.289], [2.486, 8.682, 20.615], [10.165, 3.863, 15.824], [2.559, 0.677, 23.007], [9.643, 8.467, 20.682], [4.308, 8.691, 24.774], [2.174, 0.668, 17.254], [7.805, 3.442, 24.762], [4.564, 0.527, 19.43], [3.986, 1.446, 17.728], [9.56, 2.149, 24.391], [2.558, 8.651, 22.819], [4.305, 3.445, 24.76], [0.81, 10.063, 23.303], [1.314, 2.606, 17.46], [0.901, 7.282, 20.777], [6.256, 1.811, 19.008], [0.73, 5.819, 19.414], [6.197, 9.777, 19.201], [7.811, 4.815, 23.292], [0.808, 6.249, 24.82], [0.317, 0.779, 16.167], [4.31, 1.006, 24.819], [6.056, 3.405, 22.805], [6.056, 8.652, 22.819], [0.904, 2.092, 20.559], [9.271, 1.837, 18.92], [0.81, 1.005, 24.821], [0.812, 3.444, 24.76], [7.799, 9.834, 21.151], [2.559, 7.396, 24.398], [2.481, 4.635, 19.404], [7.814, 6.249, 24.823], [9.559, 0.672, 23.012], [6.061, 0.678, 23.009], [2.882, 0.483, 15.321], [6.017, 4.391, 19.113], [10.152, 2.452, 12.876], [6.084, 6.894, 19.214], [9.56, 5.927, 23.005], [9.557, 8.649, 22.818], [4.309, 6.25, 24.818], [6.128, 3.136, 20.703], [7.808, 10.063, 23.305], [6.059, 2.153, 24.39], [4.422, 4.585, 21.169], [2.458, 3.212, 20.781], [4.212, 7.369, 20.872], [4.225, 2.106, 20.626], [2.56, 2.154, 24.388], [7.973, 0.46, 17.096], [2.558, 5.929, 23.004], [6.191, 5.315, 16.338], [1.735, 2.69, 14.538], [9.476, 2.22, 16.957], [7.809, 1.004, 24.824], [9.561, 7.395, 24.398], [0.809, 8.69, 24.774], [6.061, 7.398, 24.4], [4.347, 9.837, 21.143], [7.804, 8.689, 24.776], [9.283, 9.735, 19.146], [7.497, 10.529, 15.098], [5.756, 3.141, 17.117], [7.31, 3.584, 13.119], [7.866, 1.913, 20.91], [6.967, 8.392, 14.999], [2.357, 7.562, 16.893], [8.302, 6.017, 14.428], [3.802, 3.147, 15.883], [1.598, 9.159, 17.053], [3.952, 1.839, 14.138], [0.794, 9.717, 21.19], [9.281, 4.298, 13.722], [7.756, 4.528, 21.109], [7.833, 7.28, 20.999], [0.312, 0.962, 14.068], [9.498, 7.003, 19.146], [9.345, 9.926, 14.263], [5.882, 1.669, 15.453], [7.621, 10.399, 12.311], [1.808, 4.158, 16.042], [9.585, 4.498, 19.171], [1.386, 7.848, 12.549], [0.714, 4.58, 21.178], [5.309, 0.095, 13.41], [3.966, 5.21, 17.551], [7.927, 0.443, 19.453], [2.611, 7.287, 18.906], [4.528, 3.805, 13.337]]}, "run_times": ["melt and quench of 2 cells with the learned potential PET-MAD, 64 runs (172 atoms): 2,257 to 5,533 s each on 4 vCPUs (AMD EPYC, Intel Xeon).", "r²SCAN relaxation, 128 runs (172 atoms): 308 to 2,374 s each on 16 vCPUs (AMD EPYC, Intel Xeon).", "HSE06 single point, 4 runs (172 atoms): 555 to 691 s each on 16 vCPUs (AMD EPYC)."]}